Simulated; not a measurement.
{"formula": "Fe3Ge", "space_group": "Pm-3m", "property": "barrier to an atom's migration", "of": {"atom": "Fe", "mechanism": "vacancy", "path": "the easiest"}, "method": {"name": "r²SCAN in a supercell, on paths from nudged elastic bands in the learned potential PET-OMat", "program": "The DFT code, with UPET 0.3.1 and ASE 3.30 for the paths", "known_error": "For vacancies in eight pure metals in our tests, plain r²SCAN missed measured barriers by 0.12 eV on average."}, "notes": ["The barrier is the least energy, above the lowest form of one isolated vacancy, at which the hops that were found join into an endless path. The energy to make the vacancy, its binding to other defects, and zero-point motion are left out.", "The supercell has 64 atoms and repeats every 10.4 Å, with the crystal's lattice held. The vacancy is neutral, since the crystal is a metal.", "The potential's own figures and the size corrections come from structures that the learned potential PET-OMat relaxed and DFT didn't. The potential was trained on PBE.", "Each energy has its own size correction, for the strain between the defect and its periodic copies, which the potential finds in a cell of 256 atoms.", "The search follows a limited number of forms and hops, and can miss a lower path.", "Fixed settings of the search for hops, unless a run says otherwise: BFGS relaxes the defect's forms to 0.015 eV/Å or for 150 steps, whichever comes first. Each hop is first relaxed halfway along, in up to 5 of the roomiest ways past the atoms in between. Only hops that may bear on a barrier, and a few more, get a band, by one of those ways. Another way gets one only if its middle lies below that band's top, so a lower way can be missed. A band starts with 5 to 9 images between its ends, and has springs of 1 eV/Å² and the improved tangent. FIRE moves it to 0.3 eV/Å or for 25 steps, and then, with its top image climbing and looser limits for the others, to 0.04 eV/Å or for 80 steps. A band that passes a resting place is split there. A top image that hasn't settled is then moved on its own, by BFGS. A hop is given up if its ends relax to other places, if over 0.12 eV/Å is left on its top image, or if an atom jumps over 2.2 Å between images. In a larger cell BFGS relaxes each form and saddle to 0.01 eV/Å or for 110 steps, with a saddle kept from moving along its unstable mode, or along its band if none is found. It counts as lost there if its fastest atom's distance to one of its 4 nearest neighbours changes by over 0.3 Å. Any band still running 120 minutes into the search is stopped, and so is any relaxation at 180 minutes.", "Fixed settings of the denser bands in PET-OMat: up to 12 hops that still have no saddle, and may decide the easiest path or the barrier that was asked for, get such bands from two starts, and keep the lower. Those have 7 to 35 images between their ends, whatever number the run has set, and springs of 5 eV/Å². FIRE moves them whole for up to 250 steps, and only then do their top images climb, by BFGS. They are given up 220 minutes into the search, and in this potential the search's other two limits on time are 180 minutes longer than usual.", "Fixed settings of DFT's correction of a hop: it takes up to 10 quasi-Newton steps, which start from the potential's force constants and move no atom over 0.2 Å. They end once the next is predicted to change the energy by under 0.02 eV, or 0.06 after the last that is allowed, and that change is added. A saddle whose first forces reach 0.15 eV/Å (rms) is also tested by a step off it, if any step is left.", "The remaining notes are on the crystal's structure and ground state.", "r²SCAN can give a metal moments that are too large, or that the real one lacks, and can choose the wrong order."], "caution": "Some of these results are doubtful; see the notes after them.", "values": {"barrier_eV": 1.11, "path_crosses_the_crystal": "in all three directions", "hops_calculated_in_DFT": [{"between": "two Fe sites", "length_Å": 2.59, "direction": "along ⟨110⟩", "saddle_above_the_lowest_form_eV": 1.11}], "neighbours_of_the_moving_atom": {"at_the_limiting_saddle": "4 Fe at 2.37 to 2.77 Å and 2 Ge at 2.37 Å", "nearest_other_atom_there": "Fe at 2.81 Å", "nearest_Fe_there_had_they_not_moved": "2.26 to 2.87 Å", "nearest_Fe_when_it_is_on_its_lattice_site": "8 at 2.59 Å"}, "size_correction_in_the_barrier_eV": 0.04, "by_the_learned_potential_alone": {"barrier_eV": 0.99, "energies_along_the_limiting_hop_without_size_correction_eV": [0.0, 0.27, 0.77, 0.95, 0.76, 0.27, 0.0], "limiting_hop_bows_by_Å": 0.0}}, "structure": {"cell": {"a": 3.663}, "sites": [["Fe", "3c", 0, 0.5, 0.5], ["Ge", "1a", 0, 0, 0]], "relaxed_in": "r²SCAN", "starting_structure": "a calculated one from the Materials Project"}, "ground_state": {"method": "r²SCAN", "program": "dft", "energy_above_hull_meV_per_atom": 0, "magnetic_order": "ferromagnetic"}, "notes_on_the_results": {"notes": ["For the vacancy, DFT's energy is that of a structure which the potential relaxed and DFT didn't, since DFT's forces on it were already small. Only hops between Fe's own sites were tried, though in an alloy a path through another element's may be lower.", "The supercell's net moment is 122.3 μB with the vacancy at rest, and 122.9 at the saddle, where the moving Fe has 2.8. Each was started from one pattern of spins, and other states of the spins or orbitals, which weren't searched, could shift the barrier.", "On the potential's vacancy and saddle, r²SCAN found forces of 0.06 eV/Å (rms). Relaxing the saddle in r²SCAN moved atoms by up to 0.06 Å. That took 1 step for the saddle.", "Of 3 candidate hops, the potential has a finished band for 1. Those with no finished band include one of 3.66 Å along ⟨100⟩, whose roughly relaxed middle lies at 3.54 eV.", "For such a defect a potential can be much farther from DFT than for a simple ion in a salt. To the potential this lattice is stretched, with a mean tension of 3.4 GPa, which can shift its own values. PET-OMat takes no spins as input, and learned mostly from parallel ones.", "In the supercell the potential has 0.95 eV for the saddle that limits its own easiest path, and on the same structures, with no atom moved, a second potential, MACE-MPA-0, has 1.05 eV."]}, "run_times": {"this_property": ["The learned potential PET-OMat, relaxations and nudged elastic bands for a vacancy's hops, then single points of the smaller cell in MACE-MPA-0 (63 atoms, at least 1 path, minima and saddles relaxed again with 255 atoms): 41 s on 16 vCPUs (Intel Xeon).", "The learned potential PET-OMat, finite-difference Hessian to precondition DFT's steps, 2 runs (63 atoms): 32 to 33 s each on 4 vCPUs (AMD EPYC).", "r²SCAN single point, 3 runs (63 atoms, 4×4×4 k-mesh, spin-polarised): 99 s to 3.9 min each on 16 vCPUs (AMD EPYC), summing to 8.6 min.", "Together these used 2.5 vCPU-hours."]}}